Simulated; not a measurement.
{"formula": "RbBiS2", "space_group": "R-3m", "property": "effective masses", "method": {"name": "r²SCAN+rVV10 without spin–orbit coupling or phonons, as the bare bands' conductivity masses, averaged over each edge's carriers at 300 K", "program": "The DFT code and BoltzTraP2 26.3.1", "known_error": "Without spin–orbit coupling, masses in compounds of Tl, Pb, Bi, Po or At can be far off, and in our tests on two lead chalcogenides were about four times the measured ones or more."}, "notes": ["A carrier's mass is the harmonic mean over directions.", "The distance to the next band is the least at one k-point, among the states within 0.1 eV of the edge.", "Spin–orbit coupling on its heavy atoms can change the masses markedly.", "Coordinates of k are in the reciprocal axes of the conventional cell.", "The remaining notes are on the crystal's structure and ground state.", "Without spin–orbit coupling, the gap in r²SCAN+rVV10 of a compound of Pb, Bi or Po can be far wider than the real one, as it is in PbTe and Bi₂Te₃.", "With spin–orbit coupling a gap in r²SCAN+rVV10 is usually too narrow, so it needn't be nearer the real one than the gap without."], "caution": "The crystal's structure or ground state is in some doubt; see the notes after the results.", "values": {"electron_mass_mₑ": 0.28, "electron_masses_by_direction_mₑ": {"in the ab plane": 0.2, "along c": 2.1}, "electron_density_of_states_mass_mₑ": 0.4, "effective_density_of_conduction_states_at_300_K_per_cm3": 6.5e+18, "conduction_bottom_at": "zone-boundary point k = (0, 0, 1.5)", "distance_to_the_next_conduction_band_eV": 1.37, "hole_mass_mₑ": 1.4, "hole_masses_by_direction_mₑ": {"in the ab plane": 1.1, "along c": 5.4}, "hole_density_of_states_mass_mₑ": 9.8, "effective_density_of_valence_states_at_300_K_per_cm3": 7.7e+20, "valence_top_at": "near k = (0.21, 0.21, 1.5)", "distance_to_the_next_valence_band_eV": 0.61}, "structure": {"cell": {"a": 4.131, "c": 23.009}, "sites": [["Rb", "3a", 0, 0, 0], ["Bi", "3b", 0, 0, 0.5], ["S", "6c", 0, 0, 0.2345]], "relaxed_in": "r²SCAN+rVV10", "starting_structure": "a calculated one from the Materials Project"}, "ground_state": {"method": "r²SCAN+rVV10", "program": "dft", "energy_above_hull_meV_per_atom": 0, "magnetic_order": "none"}, "notes_on_the_results": {"notes": ["The remaining notes are on the crystal's structure and ground state.", "Learned potentials relaxed some other structures of this formula and put them higher, and DFT didn't calculate them, so one may still be lower."]}, "run_times": {"this_property": ["r²SCAN+rVV10 single point with band energies, 7 runs (4 atoms, 100 k-points): from 6 s (bands at 1 k-point) to 13 s (bands at 320 k-points) on 4 vCPUs (AMD EPYC), summing to 69 s.", "BoltzTraP2, band interpolation and Boltzmann transport (4 atoms, 2 bands, 683 irreducible k-points): 66 s on 4 vCPUs (AMD EPYC).", "Together these used 9.0 vCPU-minutes."]}}